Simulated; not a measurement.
{"formula": "SrRhIrO6", "space_group": "P312", "property": "band gap and magnetic moments under pressure", "method": {"name": "r²SCAN, from cells of slightly less and more volume with the shape and atoms relaxed, at 0 K", "program": "dft", "known_error": "In our tests of r²SCAN on nine mostly stiff crystals without moments, the gap's dE/d ln V was on average 1.0 eV from the measured one and its dE/dP 7 meV per GPa, though a soft crystal's error per GPa can be many times that, and those tests say nothing of a magnet's slopes."}, "notes": ["The remaining notes are on the crystal's structure and ground state.", "The magnetic orders were compared without spin–orbit coupling, which is strong on Rh and Ir, and can change which is lowest.", "r²SCAN can choose the wrong magnetic order, or give one to a crystal that really has none."], "caution": "Some of these results are doubtful; see the notes after them.", "structure": {"cell": {"a": 5.21, "c": 5.323}, "sites": [["Sr", "1a", 0, 0, 0], ["Rh", "1d", "1/3", "2/3", 0.5], ["Ir", "1f", "2/3", "1/3", 0.5], ["O", "6l", 0.3755, 0.0053, 0.6983]], "relaxed_in": "r²SCAN", "starting_structure": "a calculated one from the Alexandria database"}, "values": {"gap_slope_with_pressure_meV_per_GPa": null, "gap_slope_with_log_volume_eV": null, "least_direct_gap_slope_with_log_volume_eV": null, "log_moment_slope_with_log_volume": 0.57, "hydrostatic_bulk_modulus_GPa": 93.0}, "ground_state": {"method": "r²SCAN", "program": "dft", "energy_above_hull_meV_per_atom": 26, "band_gap_eV": 0.05, "band_gap_with_spin_orbit_eV": 0.0, "magnetic_order": "antiferromagnetic"}, "notes_on_the_results": {"notes": ["With 1% less and more volume (steps of 0.01 in ln V), and the shape and atoms relaxed, in the same magnetic order, the pressure changes by +0.95 and −0.91 GPa, which is a bulk modulus of 93.0 GPa. Each 1% of volume changes a by 0.13% and c by 0.74%.", "The r²SCAN gap falls under 0.05 eV, which counts as none, when squeezed, so no slope is given. From the squeezed cell to the stretched one, the conduction bands begin 0.037, 0.054 and 0.065 eV above the top of the valence bands.", "The integral of the spin density's size, which is 0.36 μB per atom, changes by −0.62% when squeezed and by +0.52% when stretched, so d ln m/d ln V is 0.57.", "Spin–orbit coupling closes the gap in r²SCAN, so these values, which leave it out, may be far off.", "The remaining notes are on the crystal's structure and ground state.", "In its magnetic order, a distortion strains the crystal by up to 1.3% and shifts atoms by up to 0.02 Å, which is averaged out in the structure that is given.", "Without a U, the gap in r²SCAN of a compound with moments on an open d shell can be several times too narrow."]}, "run_times": {"this_property": ["r²SCAN relaxation in a fixed cell, 9 runs (18 atoms, 360 k-points, spin-polarised): from 44 s (1 step) to 2.1 min (6 steps) on 16 vCPUs (AMD EPYC), summing to 12 min.", "r²SCAN single point with band energies, 3 runs (18 atoms, 360 k-points, bands at 288 k-points, spin-polarised): 81 to 95 s each on 16 vCPUs (AMD EPYC), summing to 4.4 min.", "Together these used 4.4 vCPU-hours."]}}